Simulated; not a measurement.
{"formula": "Fr4ZnAs2", "space_group": "R-3m", "property": "relaxed structure and formation energy", "method": {"name": "r²SCAN+rVV10", "program": "dft", "known_error": "On compounds with a large volume per atom in our tests, it missed measured formation enthalpies by 0.06 eV per atom and volumes by 1.7% on average."}, "notes": ["A learned potential took the relaxation's first steps, and DFT finished it. No distortion of lower symmetry was looked for, except any that an order of spins or orbitals brings, so the crystal may be unstable against one.", "The values with spin–orbit coupling rest on a further run, with no atom moved. All the others leave it out.", "The hull is built from a list of measured and predicted phases of these elements, in the same method. Most of those were relaxed by a learned potential and then loosely by DFT, which in a few left the potential's cell as it was.", "A label such as Fr1 counts that element's sites, in the structure's order.", "Our list of phases has no other structure of this formula, so none was compared.", "Nearly all the compounds of Fr from which the hull is built are copies of like elements' compounds, so a missing competing phase is likelier than usual.", "Francium has no stable isotope, so this crystal is radioactive."], "caution": "Some of these results are doubtful; see the notes after them.", "values": {"formation_energy_eV_per_atom": -0.535, "energy_above_hull_meV_per_atom": 0, "band_gap_eV": 0.53, "gap_is_direct": false, "least_direct_gap_eV": 0.89, "density_g_per_cm3": 5.67, "volume_Å3_per_atom": 46.31, "magnetic_order": "none", "formation_energy_with_spin_orbit_eV_per_atom": -0.543, "band_gap_with_spin_orbit_eV": 0.54, "least_direct_gap_with_spin_orbit_eV": 0.79, "dimensions_of_bonding": 3, "is_polar": false, "nearest_neighbours_Å": {"Zn–As": 2.29, "Fr–As": 3.63, "Fr–Zn": 3.81}, "neighbours": {"Fr1": "4 As (1 at 3.63 and 3 at 3.84 Å) and 7 Fr (3 at 4.35, 3 at 4.36 and 1 at 4.64 Å) [FrAs₄ tetrahedron]", "Fr2": "3 Zn at 3.81 Å, 3 As at 3.82 Å and 7 Fr (3 at 4.28, 3 at 4.35 and 1 at 4.64 Å)", "Zn": "2 As at 2.29 Å (180° apart) and 6 Fr at 3.81 Å", "As": "1 Zn at 2.29 Å and 7 Fr (1 at 3.63, 3 at 3.82 and 3 at 3.84 Å) [AsZnFr₇ cube]"}, "lowest_mixture_of_other_formulas": [{"formula": "Fr3As", "space_group": "P6_3cm", "share_of_atoms": 0.571, "formation_energy_eV_per_atom": -0.389, "structure_is_by_analogy": true}, {"formula": "FrZnAs", "space_group": "P-6m2", "share_of_atoms": 0.429, "formation_energy_eV_per_atom": -0.522, "structure_is_by_analogy": true}], "energy_above_that_mixture_meV_per_atom": -89}, "structure": {"cell": {"a": 6.3, "c": 28.289}, "sites": [["Fr", "6c", 0, 0, 0.2092], ["Fr", "6c", 0, 0, 0.3733], ["Zn", "3a", 0, 0, 0], ["As", "6c", 0, 0, 0.0808]], "relaxed_in": "r²SCAN+rVV10", "before_relaxation": {"source": "a guess, made by putting other elements into another crystal's structure, with its cell estimated from like compounds, by learned potentials and a fit to DFT's volumes", "space_group": "R-3m", "cell": {"a": 6.397, "c": 28.912}, "sites": [["Fr", "6c", 0, 0, 0.2089], ["Fr", "6c", 0, 0, 0.3752], ["Zn", "3a", 0, 0, 0], ["As", "6c", 0, 0, 0.0809]]}}, "notes_on_the_results": {"notes": ["With a gap as narrow as this crystal's, r²SCAN+rVV10 can put the wrong valley lowest, as it does in Ge.", "The formation energy is relative to bcc Fr (a calculated form, as the solid has never been made), hcp Zn and grey As.", "The relaxed crystal is itself among the listed phases, one built by analogy with a form of K₄ZnAs₂.", "No moments survive from a start with parallel spins.", "The band gap is indirect, from the zone-boundary point k = (0.5, 0, 0.5) to Γ. The least direct gap lies at Γ. Here k is in the reciprocal axes of the conventional cell.", "At its size, the gap in r²SCAN+rVV10 is typically 20 to 40% too narrow, by our tests, and can be under half the real one."]}, "run_times": {"relaxation_and_ground_state": ["The learned potential PET-MAD, first guess at the structure, which DFT may not use (7 atoms): 12 s on 4 vCPUs (Intel Xeon).", "r²SCAN+rVV10 single point, 3 runs (7 atoms): from 31 s (49 k-points) to 61 s (32 k-points, spin-polarised) on 4 vCPUs (Intel Xeon), summing to 2.2 min.", "r²SCAN+rVV10 relaxation (7 atoms, 64 k-points, 7 steps): 3.6 min on 4 vCPUs (Intel Xeon).", "r²SCAN+rVV10 relaxation (7 atoms, 196 k-points, 2 steps): 16 s on 16 vCPUs (Intel Xeon).", "r²SCAN+rVV10 single point with band energies, 2 runs (7 atoms, 108 k-points): 39 s (bands at 9 k-points) and 56 s (bands at 49 k-points) on 4 vCPUs (Intel Xeon).", "r²SCAN+rVV10+SOC single point with band energies (7 atoms, 49 k-points, bands at 9 k-points): 61 s on 16 vCPUs (Intel Xeon).", "Together these used 51 vCPU-minutes."]}}